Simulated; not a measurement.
{"formula": "K2ZnSi2O6", "space_group": "C222_1", "property": "band gap", "method": {"name": "HSE06, without phonons or spin–orbit coupling, but for the values that name the coupling", "program": "dft"}, "notes": ["Coordinates of k are in the reciprocal axes of the conventional cell."], "values": {"band_gap_eV": 5.9, "gap_type": "direct", "valence_top_at": "Γ", "conduction_bottom_at": "Γ", "least_direct_gap_eV": 5.9, "band_gap_with_spin_orbit_eV": 5.9}, "structure": {"cell": {"a": 6.297, "b": 9.543, "c": 10.438}, "sites": [["K", "8c", 0.1089, 0.1736, 0.4248], ["Zn", "4b", 0, 0.8057, 0.25], ["Si", "8c", 0.1528, 0.4835, 0.637], ["O", "4a", 0.4844, 0, 0], ["O", "4b", 0, 0.451, 0.25], ["O", "8c", 0.1385, 0.0794, 0.8765], ["O", "8c", 0.2006, 0.3208, 0.6644]], "relaxed_in": "r²SCAN", "starting_structure": "a measured one from the Crystallography Open Database"}, "ground_state": {"method": "r²SCAN", "program": "dft", "energy_above_hull_meV_per_atom": 0, "band_gap_eV": 4.69, "magnetic_order": "none"}, "notes_on_the_results": {"notes": ["The valence bands are as high at the zone-boundary point k = (0, 1, 0), to within 0.01 eV.", "Spin–orbit coupling doesn't change the gap in r²SCAN on this structure, and so is taken not to change HSE06's."], "on_the_method": {"known_error": "In our tests on crystals other than halides to which it gave 4 to 6 eV, HSE06 missed 14 measured band gaps by 0.4 eV on average, nearly always too narrow, and 28 edges of absorption by as much, either way."}}, "run_times": {"this_property": ["HSE06 single point with band energies (22 atoms, 18 k-points, bands at 4 k-points): 46 s on 16 vCPUs (Intel Xeon).", "r²SCAN+SOC single point with band energies (22 atoms, 32 k-points, with a search for the band edges over many further k-points): 73 s on 16 vCPUs (AMD EPYC).", "Together these used 32 vCPU-minutes.", "Of these, the runs added for a study of the band edges with spin–orbit coupling (methods run: r²SCAN+SOC) used 19 vCPU-minutes.", "A calculation may also rest on runs that weren't added for it."]}}